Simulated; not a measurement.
{"material": "amorphous Sc₀.₉Al₀.₁O₁.₅ on Ge", "family": "amorphous insulators on silicon, germanium and other cubic channels", "design": {"channel": "Ge", "host": "Sc", "guest": "Al", "share": 0.1, "nitrogen": 0}, "what": "one periodic stack of amorphous Sc₀.₉Al₀.₁O₁.₅ and Ge(001), with two interfaces", "formula": "Al5Sc47Ge88O94", "method": "A stack is periodic, with two abrupt interfaces on Ge(001), and has no native oxide, interlayer, hydrogen or fixed charge. The insulator has just enough extra anions to take the electrons of the faces' cut bonds. The insulator was melted and quenched between the faces by the learned potential PET-MAD, with every mass set to 25 u, under restraints that keep the channel whole, its back bonds free of anions, the anions apart and the film unpolarised. Then r²SCAN relaxed it for up to about eight steps at one k-point, with the channel's inner planes held, and lined up the two sides by the potentials at their atoms. The insulator's edges are medians over 6 cells of the glass alone, which PET-MAD quenched and r²SCAN relaxed. They are from PBE0 with 1/ε∞ of exact exchange, in one snapshot of PET-MAD's zero-point and 300 K vibrations. The channel's edges are HSE06's at r²SCAN's lattice, with the valence edge raised as spin–orbit coupling raises r²SCAN's. The code is our DFT code, but for the channel's lattice and spin–orbit shift and the glass's ε∞, which are VASP's.", "check_against_measurements": {"summary": "This method failed its check, against internal photoemission from one group on 12 channels and photoemission from seven groups on silicon. Between channels, a change in the insulator's conduction edge over the channel's valence edge was 0.68 eV off (root mean square), where 0.5 was allowed and predicting no change gives 0.70. A change of insulator was 0.69 eV off for electrons, against 0.64, and 0.87 for holes, against 0.92. Without silica, both were about twice as far off as predicting no change. Against internal photoemission, the conduction edges of insulators other than silica lay 0.5 eV too low on silicon, on average, and 0.5 eV too high on germanium. Barriers for holes were 0.7 eV too high on average, and Al₂O₃'s and HfO₂'s on silicon 0.9 to 2.3 eV too high. Nine of the alloy channels weren't compared, SiGe among them. The channel's gap, which the barrier for electrons subtracts, is unchecked, as are the density, the permittivity and the bonds.", "properties": {}}, "caveats": ["The potential feels no long-range field, and it sets where the ions near the interface end up, and so the interface's dipole. Melting eight pairs again in r²SCAN moved their mean barriers by up to 0.7 eV, and the standard errors leave that out.", "A stack has a gap if r²SCAN gives it over 0.3 eV at its one k-point. The others are averaged in, and the mean is unsound if they are the majority.", "By our own rule, a cell is partly crystallised if its cations' strongest Bragg peak is over half a perfect crystal's. Glassy ones have 0.15 to 0.4 of it, and some lie between.", "The hybrid's gaps of these glasses can miss those of real films by about 2 eV either way. Silica's is 9.9 eV against a measured 8.9 (Afanas'ev and Stesmans, 2000)."], "this_stack": {"electron_barrier_ev": 2.752, "hole_barrier_ev": 2.589, "r2scan_gap_at_one_k_point_ev": 0.515}, "mean_of_all_stacks": {"electron_barrier_ev": 2.699, "hole_barrier_ev": 2.643, "percent_with_a_gap": 100.0}, "partly_crystallised": false, "strongest_bragg_peak_of_the_cations": 0.264, "mean_atom_of_the_channel_faces": {"bonds_to_insulator_anions": 2.0, "bonds_to_insulator_cations": 0.062, "bonds_along_the_face": 0.0, "share_with_under_four_bonds": 0.062}, "largest_force_left_ev_angstrom": 0.146, "quench_ps": 13.8, "structure_from_learned_potential": {"lattice_angstrom": [[11.361, 0.0, 0.0], [0.0, 11.361, 0.0], [0.0, 0.0, 31.51]], "sites_fractional": [["Ge", 0.0148, 0.0244, 0.4491], ["Ge", 0.232, 0.2315, 0.4617], ["Ge", 0.9687, 0.484, 0.4529], ["Ge", 0.2793, 0.7567, 0.4449], ["Ge", 0.4438, 0.9829, 0.4668], ["Ge", 0.7509, 0.278, 0.4573], ["Ge", 0.5057, 0.5027, 0.4573], ["Ge", 0.717, 0.7376, 0.4489], ["Ge", 0.1208, 0.3727, 0.4116], ["Ge", 0.3714, 0.1263, 0.411], ["Ge", 0.1303, 0.8796, 0.4064], ["Ge", 0.3847, 0.6092, 0.4036], ["Ge", 0.6212, 0.3836, 0.4064], ["Ge", 0.8659, 0.1337, 0.4085], ["Ge", 0.6062, 0.8905, 0.4086], ["Ge", 0.8669, 0.6266, 0.4062], ["Ge", 0.9988, 0.2506, 0.3628], ["Ge", 0.2528, 0.0032, 0.3613], ["Ge", 0.0007, 0.7509, 0.363], ["Ge", 0.2454, 0.4934, 0.3627], ["Ge", 0.5009, 0.2485, 0.3637], ["Ge", 0.7481, 0.9986, 0.363], ["Ge", 0.5024, 0.7511, 0.3611], ["Ge", 0.7495, 0.5001, 0.3601], ["Ge", 0.125, 0.125, 0.3155], ["Ge", 0.375, 0.375, 0.3155], ["Ge", 0.125, 0.625, 0.3155], ["Ge", 0.375, 0.875, 0.3155], ["Ge", 0.625, 0.125, 0.3155], ["Ge", 0.875, 0.375, 0.3155], ["Ge", 0.625, 0.625, 0.3155], ["Ge", 0.875, 0.875, 0.3155], ["Ge", 0.0, 0.0, 0.2704], ["Ge", 0.25, 0.25, 0.2704], ["Ge", 0.0, 0.5, 0.2704], ["Ge", 0.25, 0.75, 0.2704], ["Ge", 0.5, 0.0, 0.2704], ["Ge", 0.75, 0.25, 0.2704], ["Ge", 0.5, 0.5, 0.2704], ["Ge", 0.75, 0.75, 0.2704], ["Ge", 0.125, 0.375, 0.2253], ["Ge", 0.375, 0.125, 0.2253], ["Ge", 0.125, 0.875, 0.2253], ["Ge", 0.375, 0.625, 0.2253], ["Ge", 0.625, 0.375, 0.2253], ["Ge", 0.875, 0.125, 0.2253], ["Ge", 0.625, 0.875, 0.2253], ["Ge", 0.875, 0.625, 0.2253], ["Ge", 0.0, 0.25, 0.1803], ["Ge", 0.25, 0.0, 0.1803], ["Ge", 0.0, 0.75, 0.1803], ["Ge", 0.25, 0.5, 0.1803], ["Ge", 0.5, 0.25, 0.1803], ["Ge", 0.75, 0.0, 0.1803], ["Ge", 0.5, 0.75, 0.1803], ["Ge", 0.75, 0.5, 0.1803], ["Ge", 0.125, 0.125, 0.1352], ["Ge", 0.375, 0.375, 0.1352], ["Ge", 0.125, 0.625, 0.1352], ["Ge", 0.375, 0.875, 0.1352], ["Ge", 0.625, 0.125, 0.1352], ["Ge", 0.875, 0.375, 0.1352], ["Ge", 0.625, 0.625, 0.1352], ["Ge", 0.875, 0.875, 0.1352], ["Ge", 0.0041, 1.0, 0.0879], ["Ge", 0.2517, 0.2505, 0.0873], ["Ge", 0.0027, 0.5002, 0.0872], ["Ge", 0.254, 0.7484, 0.0888], ["Ge", 0.5048, 0.9965, 0.0921], ["Ge", 0.7553, 0.2504, 0.0897], ["Ge", 0.5016, 0.5013, 0.0875], ["Ge", 0.7554, 0.7472, 0.0876], ["Ge", 0.1308, 0.3787, 0.0395], ["Ge", 0.3906, 0.1243, 0.0475], ["Ge", 0.1351, 0.8776, 0.0432], ["Ge", 0.3799, 0.6287, 0.0407], ["Ge", 0.6426, 0.3858, 0.0446], ["Ge", 0.8866, 0.1337, 0.0432], ["Ge", 0.632, 0.8808, 0.0455], ["Ge", 0.8882, 0.6335, 0.0397], ["Ge", 0.9883, 0.2727, 0.9923], ["Ge", 0.278, 0.9916, 0.0004], ["Ge", 0.0326, 0.7467, 0.9933], ["Ge", 0.2384, 0.5234, 0.9933], ["Ge", 0.5377, 0.2361, 0.0056], ["Ge", 0.7463, 0.0204, 0.0015], ["Ge", 0.4907, 0.7802, 0.999], ["Ge", 0.7741, 0.497, 0.9945], ["O", 0.819, 0.7352, 0.8886], ["Al", 0.8889, 0.5904, 0.7001], ["Sc", 0.4853, 0.8006, 0.7948], ["O", 0.5086, 0.7344, 0.8691], ["Sc", 0.5974, 0.7764, 0.6282], ["Sc", 0.2635, 0.5996, 0.7864], ["Sc", 0.6835, 0.3779, 0.7168], ["O", 0.781, 0.52, 0.7294], ["O", 0.1331, 0.6346, 0.974], ["O", 0.923, 0.8999, 0.6261], ["O", 0.882, 0.3896, 0.976], ["O", 0.0146, 0.2332, 0.9392], ["Sc", 0.0708, 0.1966, 0.6089], ["O", 0.0544, 0.9067, 0.7533], ["O", 0.7942, 0.0439, 0.5709], ["O", 0.6591, 0.4912, 0.5582], ["Sc", 0.5535, 0.364, 0.5401], ["O", 0.0351, 0.2686, 0.7484], ["Sc", 0.1835, 0.8278, 0.8527], ["O", 0.4305, 0.8232, 0.6426], ["O", 0.4622, 0.282, 0.9607], ["Sc", 0.6888, 0.1076, 0.9094], ["Sc", 0.4738, 0.0776, 0.8435], ["Sc", 0.0019, 0.4529, 0.6303], ["O", 0.442, 0.6193, 0.7976], ["O", 0.1556, 0.0587, 0.798], ["Sc", 0.3095, 0.3323, 0.5984], ["Sc", 0.9134, 0.6018, 0.8596], ["Sc", 0.9579, 0.1978, 0.6962], ["Sc", 0.0176, 0.9072, 0.6833], ["O", 0.6629, 0.0169, 0.7467], ["O", 0.2849, 0.2395, 0.515], ["O", 0.9994, 0.8234, 0.9477], ["O", 0.7475, 0.2767, 0.9077], ["O", 0.5347, 0.4638, 0.7334], ["O", 0.5506, 0.0037, 0.5058], ["Sc", 0.2567, 0.0808, 0.6676], ["O", 0.078, 0.0991, 0.6636], ["O", 0.9985, 0.7886, 0.5561], ["O", 0.6429, 0.1321, 0.9824], ["O", 0.3229, 0.9458, 0.5859], ["O", 0.6827, 0.3689, 0.7886], ["Sc", 0.4261, 0.5093, 0.686], ["Sc", 0.4752, 0.0706, 0.7344], ["O", 0.3402, 0.2067, 0.8729], ["O", 0.7352, 0.7047, 0.5928], ["O", 0.4197, 0.822, 0.4642], ["O", 0.3782, 0.8812, 0.9772], ["O", 0.3974, 0.3563, 0.6526], ["Sc", 0.3866, 0.1543, 0.9296], ["O", 0.0364, 0.5543, 0.4944], ["O", 0.0398, 0.9546, 0.856], ["O", 0.6552, 0.38, 0.6535], ["Sc", 0.9283, 0.7208, 0.6103], ["Sc", 0.2532, 0.792, 0.6336], ["Al", 0.991, 0.9944, 0.7992], ["O", 0.8654, 0.3807, 0.8443], ["Sc", 0.1006, 0.658, 0.5387], ["Sc", 0.7651, 0.9859, 0.6332], ["O", 0.5414, 0.6009, 0.639], ["O", 0.0215, 0.5794, 0.5882], ["O", 0.0106, 0.5047, 0.9004], ["O", 0.8551, 0.6252, 0.8005], ["Sc", 0.1604, 0.6132, 0.6965], ["Sc", 0.4155, 0.8457, 0.9057], ["Sc", 0.6624, 0.6731, 0.9047], ["O", 0.2754, 0.5044, 0.8516], ["Sc", 0.1924, 0.2269, 0.772], ["O", 0.1211, 0.1225, 0.4732], ["O", 0.8945, 0.7409, 0.7172], ["O", 0.4443, 0.1569, 0.7879], ["O", 0.51, 0.0407, 0.9095], ["Al", 0.307, 0.3453, 0.8415], ["O", 0.8644, 0.0316, 0.6972], ["O", 0.6877, 0.1279, 0.6569], ["O", 0.2986, 0.6165, 0.6491], ["O", 0.4164, 0.911, 0.7498], ["O", 0.254, 0.1647, 0.606], ["O", 0.8069, 0.2452, 0.7282], ["O", 0.5392, 0.2257, 0.5805], ["Sc", 0.2392, 0.9341, 0.7536], ["O", 0.7909, 0.981, 0.9505], ["O", 0.213, 0.9148, 0.6845], ["O", 0.0235, 0.5086, 0.6907], ["O", 0.3122, 0.3572, 0.7833], ["O", 0.0695, 0.0745, 0.5628], ["O", 0.2461, 0.074, 0.9549], ["O", 0.6502, 0.5435, 0.8564], ["Sc", 0.9124, 0.3501, 0.907], ["O", 0.5917, 0.9557, 0.5992], ["Sc", 0.1792, 0.1015, 0.8598], ["O", 0.6958, 0.8516, 0.6715], ["O", 0.1409, 0.3648, 0.6055], ["O", 0.0828, 0.7468, 0.6565], ["Sc", 0.6935, 0.5753, 0.7838], ["O", 0.6188, 0.6168, 0.4697], ["O", 0.3006, 0.5505, 0.7277], ["O", 0.4381, 0.075, 0.6602], ["O", 0.3085, 0.9662, 0.8665], ["O", 0.8643, 0.3792, 0.4738], ["O", 0.2612, 0.7115, 0.5748], ["O", 0.9401, 0.9626, 0.4906], ["Al", 0.7262, 0.1187, 0.7112], ["Sc", 0.6585, 0.6667, 0.5359], ["Sc", 0.9411, 0.9561, 0.5526], ["O", 0.2812, 0.1135, 0.7281], ["O", 0.716, 0.5552, 0.9483], ["Sc", 0.7466, 0.8504, 0.7338], ["O", 0.4061, 0.45, 0.5646], ["O", 0.8502, 0.5711, 0.6459], ["O", 0.4977, 0.7215, 0.557], ["O", 0.4775, 0.3795, 0.8414], ["Sc", 0.976, 0.7434, 0.7782], ["O", 0.277, 0.484, 0.9418], ["O", 0.5693, 0.226, 0.7179], ["O", 0.9427, 0.2859, 0.6412], ["Sc", 0.5466, 0.2362, 0.6485], ["O", 0.6684, 0.2454, 0.5047], ["O", 0.5448, 0.7561, 0.9476], ["O", 0.3137, 0.979, 0.5022], ["O", 0.1125, 0.6532, 0.7555], ["Sc", 0.4907, 0.3292, 0.7764], ["O", 0.8947, 0.121, 0.8021], ["O", 0.272, 0.7908, 0.7991], ["Sc", 0.461, 0.5606, 0.8534], ["Sc", 0.8962, 0.8919, 0.9022], ["Sc", 0.1755, 0.578, 0.9019], ["Sc", 0.3545, 0.8198, 0.5346], ["Sc", 0.7286, 0.0197, 0.8148], ["O", 0.0576, 0.697, 0.8438], ["O", 0.8566, 0.8943, 0.7905], ["Sc", 0.6725, 0.3499, 0.8537], ["O", 0.1617, 0.2659, 0.8355], ["O", 0.2316, 0.7274, 0.4968], ["O", 0.6353, 0.1634, 0.8463], ["Sc", 0.6369, 0.0906, 0.5495], ["O", 0.6391, 0.7399, 0.7649], ["O", 0.7858, 0.0003, 0.8729], ["O", 0.2696, 0.7377, 0.8972], ["Al", 0.4488, 0.9654, 0.6203], ["Sc", 0.4015, 0.6051, 0.5937], ["Sc", 0.2392, 0.082, 0.5457], ["O", 0.5641, 0.9397, 0.8233], ["Sc", 0.8856, 0.2881, 0.7882], ["Sc", 0.6938, 0.5227, 0.6201], ["O", 0.7597, 0.7697, 0.5007]]}, "structure_after_r2scan": {"lattice_angstrom": [[11.361, 0.0, 0.0], [0.0, 11.361, 0.0], [0.0, 0.0, 31.51]], "sites_fractional": [["Ge", 0.009, 0.0192, 0.4495], ["Ge", 0.2237, 0.2264, 0.464], ["Ge", 0.9648, 0.4779, 0.4542], ["Ge", 0.2718, 0.7566, 0.4445], ["Ge", 0.4318, 0.9841, 0.4686], ["Ge", 0.7437, 0.277, 0.4581], ["Ge", 0.5015, 0.502, 0.4583], ["Ge", 0.7163, 0.734, 0.4521], ["Ge", 0.1178, 0.3703, 0.4107], ["Ge", 0.3701, 0.1244, 0.4106], ["Ge", 0.1267, 0.8793, 0.4065], ["Ge", 0.3795, 0.6089, 0.4051], ["Ge", 0.6178, 0.3832, 0.407], ["Ge", 0.8625, 0.1324, 0.4102], ["Ge", 0.6154, 0.8783, 0.4055], ["Ge", 0.8665, 0.6254, 0.4066], ["Ge", 0.995, 0.2475, 0.363], ["Ge", 0.2503, 0.0017, 0.3614], ["Ge", 0.9994, 0.7501, 0.3625], ["Ge", 0.2445, 0.4932, 0.3622], ["Ge", 0.5006, 0.2488, 0.3633], ["Ge", 0.7482, 0.0006, 0.3624], ["Ge", 0.4975, 0.747, 0.3612], ["Ge", 0.7471, 0.4987, 0.3608], ["Ge", 0.125, 0.125, 0.3155], ["Ge", 0.375, 0.375, 0.3155], ["Ge", 0.125, 0.625, 0.3155], ["Ge", 0.375, 0.875, 0.3155], ["Ge", 0.625, 0.125, 0.3155], ["Ge", 0.875, 0.375, 0.3155], ["Ge", 0.625, 0.625, 0.3155], ["Ge", 0.875, 0.875, 0.3155], ["Ge", 0.0, 0.0, 0.2704], ["Ge", 0.25, 0.25, 0.2704], ["Ge", 0.0, 0.5, 0.2704], ["Ge", 0.25, 0.75, 0.2704], ["Ge", 0.5, 0.0, 0.2704], ["Ge", 0.75, 0.25, 0.2704], ["Ge", 0.5, 0.5, 0.2704], ["Ge", 0.75, 0.75, 0.2704], ["Ge", 0.125, 0.375, 0.2253], ["Ge", 0.375, 0.125, 0.2253], ["Ge", 0.125, 0.875, 0.2253], ["Ge", 0.375, 0.625, 0.2253], ["Ge", 0.625, 0.375, 0.2253], ["Ge", 0.875, 0.125, 0.2253], ["Ge", 0.625, 0.875, 0.2253], ["Ge", 0.875, 0.625, 0.2253], ["Ge", 0.0, 0.25, 0.1803], ["Ge", 0.25, 0.0, 0.1803], ["Ge", 0.0, 0.75, 0.1803], ["Ge", 0.25, 0.5, 0.1803], ["Ge", 0.5, 0.25, 0.1803], ["Ge", 0.75, 0.0, 0.1803], ["Ge", 0.5, 0.75, 0.1803], ["Ge", 0.75, 0.5, 0.1803], ["Ge", 0.125, 0.125, 0.1352], ["Ge", 0.375, 0.375, 0.1352], ["Ge", 0.125, 0.625, 0.1352], ["Ge", 0.375, 0.875, 0.1352], ["Ge", 0.625, 0.125, 0.1352], ["Ge", 0.875, 0.375, 0.1352], ["Ge", 0.625, 0.625, 0.1352], ["Ge", 0.875, 0.875, 0.1352], ["Ge", 0.0005, 0.0016, 0.0888], ["Ge", 0.2489, 0.2511, 0.0882], ["Ge", 0.9996, 0.5005, 0.0876], ["Ge", 0.2507, 0.7495, 0.0893], ["Ge", 0.5027, 0.9977, 0.0922], ["Ge", 0.7522, 0.2519, 0.09], ["Ge", 0.499, 0.5021, 0.0883], ["Ge", 0.7518, 0.7483, 0.0884], ["Ge", 0.1243, 0.3756, 0.0399], ["Ge", 0.3829, 0.1226, 0.0477], ["Ge", 0.1259, 0.8753, 0.044], ["Ge", 0.3742, 0.6274, 0.0414], ["Ge", 0.6337, 0.3828, 0.0446], ["Ge", 0.8802, 0.1322, 0.0433], ["Ge", 0.626, 0.8786, 0.0453], ["Ge", 0.8792, 0.6306, 0.0403], ["Ge", 0.9785, 0.272, 0.9927], ["Ge", 0.2681, 0.9884, 0.0023], ["Ge", 0.0216, 0.7435, 0.9947], ["Ge", 0.2294, 0.5226, 0.9957], ["Ge", 0.528, 0.2338, 0.0055], ["Ge", 0.7376, 0.0204, 0.0025], ["Ge", 0.4803, 0.7798, 0.0001], ["Ge", 0.7645, 0.4935, 0.9956], ["O", 0.798, 0.7311, 0.8907], ["Al", 0.8652, 0.5839, 0.7005], ["Sc", 0.4622, 0.7926, 0.7958], ["O", 0.487, 0.7261, 0.8705], ["Sc", 0.5761, 0.7712, 0.6284], ["Sc", 0.2468, 0.5838, 0.7862], ["Sc", 0.6606, 0.3719, 0.7183], ["O", 0.7548, 0.5174, 0.7297], ["O", 0.1207, 0.6294, 0.9764], ["O", 0.9033, 0.8921, 0.6275], ["O", 0.8711, 0.3859, 0.977], ["O", 0.0024, 0.2313, 0.9397], ["Sc", 0.0473, 0.1905, 0.6097], ["O", 0.0337, 0.8987, 0.755], ["O", 0.7771, 0.0367, 0.5722], ["O", 0.6404, 0.4881, 0.5589], ["Sc", 0.5367, 0.3597, 0.5405], ["O", 0.0157, 0.257, 0.7493], ["Sc", 0.1653, 0.8218, 0.8532], ["O", 0.4086, 0.8164, 0.6425], ["O", 0.4537, 0.2792, 0.9603], ["Sc", 0.6692, 0.1016, 0.9102], ["Sc", 0.4513, 0.0742, 0.8448], ["Sc", 0.9811, 0.4469, 0.631], ["O", 0.4242, 0.6074, 0.7987], ["O", 0.1379, 0.0501, 0.7992], ["Sc", 0.2869, 0.3248, 0.5964], ["Sc", 0.8953, 0.6023, 0.8618], ["Sc", 0.9338, 0.1894, 0.6969], ["Sc", 0.9962, 0.8989, 0.6845], ["O", 0.6409, 0.0085, 0.7478], ["O", 0.2724, 0.2363, 0.5177], ["O", 0.9837, 0.8138, 0.9483], ["O", 0.7303, 0.2705, 0.9089], ["O", 0.5049, 0.4475, 0.7317], ["O", 0.5482, 0.0011, 0.5034], ["Sc", 0.234, 0.0735, 0.6684], ["O", 0.0558, 0.0928, 0.6644], ["O", 0.9847, 0.7839, 0.5573], ["O", 0.6313, 0.128, 0.9832], ["O", 0.3018, 0.941, 0.5866], ["O", 0.6549, 0.3693, 0.7893], ["Sc", 0.4031, 0.4996, 0.6843], ["Sc", 0.4519, 0.0643, 0.7356], ["O", 0.3176, 0.2011, 0.8744], ["O", 0.7162, 0.7001, 0.5938], ["O", 0.4109, 0.8256, 0.4629], ["O", 0.3651, 0.8767, 0.9788], ["O", 0.3746, 0.3463, 0.6511], ["Sc", 0.3678, 0.1533, 0.9314], ["O", 0.034, 0.5439, 0.4958], ["O", 0.0191, 0.9517, 0.8576], ["O", 0.6319, 0.3752, 0.6545], ["Sc", 0.9104, 0.7145, 0.6109], ["Sc", 0.2316, 0.7828, 0.6344], ["Al", 0.9689, 0.9855, 0.8006], ["O", 0.8438, 0.3679, 0.8446], ["Sc", 0.0884, 0.6548, 0.5402], ["Sc", 0.7465, 0.9791, 0.635], ["O", 0.5197, 0.5952, 0.6389], ["O", 0.0066, 0.5751, 0.589], ["O", 0.9928, 0.5001, 0.9009], ["O", 0.8356, 0.6163, 0.8025], ["Sc", 0.1371, 0.6068, 0.6978], ["Sc", 0.3961, 0.8406, 0.9065], ["Sc", 0.6425, 0.6661, 0.9058], ["O", 0.2546, 0.4973, 0.8544], ["Sc", 0.1737, 0.218, 0.7731], ["O", 0.1134, 0.1179, 0.4745], ["O", 0.8742, 0.7339, 0.7178], ["O", 0.4185, 0.1538, 0.7887], ["O", 0.4892, 0.0387, 0.9108], ["Al", 0.2833, 0.3388, 0.8434], ["O", 0.8404, 0.024, 0.6982], ["O", 0.6689, 0.1225, 0.6572], ["O", 0.2764, 0.6088, 0.6482], ["O", 0.3952, 0.904, 0.7506], ["O", 0.2318, 0.1581, 0.6063], ["O", 0.7851, 0.2387, 0.7301], ["O", 0.5239, 0.2205, 0.5803], ["Sc", 0.2181, 0.9259, 0.7545], ["O", 0.7815, 0.9811, 0.9515], ["O", 0.191, 0.9075, 0.6852], ["O", 0.0001, 0.5018, 0.6919], ["O", 0.2872, 0.3571, 0.7855], ["O", 0.0489, 0.0681, 0.5635], ["O", 0.2305, 0.0686, 0.9571], ["O", 0.6296, 0.5362, 0.8583], ["Sc", 0.8947, 0.3437, 0.9071], ["O", 0.5691, 0.9515, 0.5992], ["Sc", 0.1573, 0.0943, 0.861], ["O", 0.6737, 0.8445, 0.6721], ["O", 0.1189, 0.357, 0.6057], ["O", 0.0615, 0.7391, 0.6575], ["Sc", 0.6738, 0.5704, 0.7864], ["O", 0.6145, 0.6173, 0.4699], ["O", 0.2806, 0.5441, 0.7267], ["O", 0.416, 0.0686, 0.6609], ["O", 0.2876, 0.9599, 0.8681], ["O", 0.8584, 0.3765, 0.4747], ["O", 0.2445, 0.7078, 0.5745], ["O", 0.932, 0.9545, 0.4899], ["Al", 0.6989, 0.1152, 0.7126], ["Sc", 0.643, 0.6629, 0.5373], ["Sc", 0.9221, 0.9487, 0.5523], ["O", 0.2598, 0.1053, 0.7289], ["O", 0.7035, 0.5489, 0.9494], ["Sc", 0.7248, 0.8443, 0.7344], ["O", 0.3888, 0.4441, 0.5646], ["O", 0.8305, 0.5644, 0.6459], ["O", 0.4812, 0.7177, 0.5575], ["O", 0.4547, 0.372, 0.8433], ["Sc", 0.9551, 0.7346, 0.7793], ["O", 0.2648, 0.4808, 0.9442], ["O", 0.5543, 0.2132, 0.7184], ["O", 0.9206, 0.2801, 0.6421], ["Sc", 0.5268, 0.2294, 0.6485], ["O", 0.6581, 0.2464, 0.5047], ["O", 0.5299, 0.7524, 0.9485], ["O", 0.308, 0.9808, 0.5047], ["O", 0.0938, 0.6432, 0.7575], ["Sc", 0.4673, 0.3267, 0.7786], ["O", 0.8737, 0.1114, 0.8036], ["O", 0.2548, 0.7812, 0.8001], ["Sc", 0.4395, 0.5528, 0.8555], ["Sc", 0.8782, 0.8878, 0.9033], ["Sc", 0.1583, 0.5724, 0.905], ["Sc", 0.3399, 0.8167, 0.5354], ["Sc", 0.7052, 0.0092, 0.8157], ["O", 0.0317, 0.7009, 0.8447], ["O", 0.8355, 0.8858, 0.7918], ["Sc", 0.6542, 0.3428, 0.8545], ["O", 0.1387, 0.2582, 0.8368], ["O", 0.2203, 0.7293, 0.4962], ["O", 0.6149, 0.1574, 0.8471], ["Sc", 0.6216, 0.0846, 0.5512], ["O", 0.619, 0.735, 0.7674], ["O", 0.7607, 0.989, 0.874], ["O", 0.2494, 0.732, 0.8984], ["Al", 0.427, 0.9595, 0.6212], ["Sc", 0.3826, 0.5995, 0.5934], ["Sc", 0.2193, 0.0763, 0.5477], ["O", 0.5378, 0.934, 0.8248], ["Sc", 0.8696, 0.2772, 0.7889], ["Sc", 0.6727, 0.5164, 0.6211], ["O", 0.7516, 0.7684, 0.504]]}, "definitions": "The barrier for holes is the channel's valence edge less the insulator's, and that for electrons is the insulator's conduction edge less the channel's. By our own rule, the glass's valence edge passes over one filled level for every 20 anions, which in oxides usually puts it 0.2 to 0.7 eV under the highest, and with nitrogen can put it further. Its conduction edge passes over up to as many empty levels that are spread over fewer than ten atoms.", "run_times": ["r²SCAN and HSE06 on the channel's crystal in our DFT code (8 atoms): 44 s on 16 vCPUs (Intel Xeon).", "melt, quench and vibrations of the glass with PET-MAD, 6 runs (105 atoms): 1,690 to 1,758 s each on 4 vCPUs (AMD EPYC).", "r²SCAN relaxation of the glass in our DFT code, 6 runs (105 atoms): 90 to 302 s each on 16 vCPUs (AMD EPYC, Intel Xeon).", "levels of the glass in our DFT code, once with HSE06 and twice with dielectric-dependent PBE0, 6 runs (105 atoms): 228 to 776 s each on 16 vCPUs (AMD EPYC, Intel Xeon).", "melt and quench of the insulator on the channel with PET-MAD, 10 runs (234 atoms): 548 to 1,696 s each on 16 vCPUs (AMD EPYC, Intel Xeon).", "r²SCAN relaxation of the stack in our DFT code, 10 runs (234 atoms): 271 to 875 s each on 16 vCPUs (AMD EPYC, Intel Xeon)."]}